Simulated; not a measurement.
{"formula": "Tl3BSe3", "space_group": "P2_1/m", "property": "point defect", "of": {"defect": "Si on B's site"}, "method": {"name": "DD-RSH-CAM supercell at one k-point, with the atoms held where r²SCAN+rVV10 left them after a search in PBEsol, and corrected for its size", "program": "VASP 6.6.1, with our DFT code for the band gap and the permittivities, our DFT code for the step to the valence-band top, and pydefect 0.10.1 for the correction", "known_error": "Seventeen donors' levels were 0.19 eV from measured ones on average, but the six deeper than 0.1 eV were 0.4 off and the worst 1.7. Any check of this hybrid's levels against measurement, here or in the notes, used r²SCAN's step from the supercell's highest filled level to the valence-band top. None was repeated with the hybrid's own step, which is used here. That step is calculated in our DFT code, and is taken to be the same in VASP."}, "notes": ["Charges from +1 to −1 were calculated, in a supercell of 56 atoms whose images lie 12.2 Å apart. There, at one mean-value k-point, away from Γ, VASP relaxed eleven defect structures with PBEsol, and then, with r²SCAN+rVV10, the best at each charge that the defect held. A relaxation stops, often at its first step in the second functional, once it is predicted to gain under 4 meV more in the first or 8 meV in the second, and that gain is counted. One that runs out of steps may have up to 50 meV left. The size correction (after Kumagai and Oba) uses a static permittivity of 22 to 32 by axis.", "Only the nearest neighbours are listed, so longer bonds may be left out.", "The remaining notes are on the crystal's structure and ground state.", "Without spin–orbit coupling, a narrow gap in r²SCAN+rVV10 of a compound of Sb, Te, Hg or Tl can be too wide as well as too narrow.", "With spin–orbit coupling a gap in r²SCAN+rVV10 is usually too narrow, so it needn't be nearer the real one than the gap without."], "values": {"host_band_gap_eV": 1.3, "stable_charges": [1, -1], "further_charges_may_be_stable": true, "transition_levels": [{"charges": "+1/-1", "above_valence_band_eV": 0.81, "below_conduction_band_eV": 0.5}]}, "structure": {"cell": {"a": 5.546, "b": 10.098, "c": 6.832, "beta": 97.01}, "sites": [["Tl", "2e", 0.1921, 0.25, 0.0201], ["Tl", "4f", 0.2679, 0.5571, 0.6672], ["B", "2e", 0.6071, 0.25, 0.7389], ["Se", "2e", 0.3106, 0.25, 0.5519], ["Se", "4f", 0.2456, 0.5822, 0.1669]], "relaxed_in": "r²SCAN+rVV10", "starting_structure": "a measured one from the Crystallography Open Database"}, "ground_state": {"method": "r²SCAN+rVV10", "program": "our DFT code", "energy_above_hull_meV_per_atom": 0, "magnetic_order": "none"}, "notes_on_the_results": {"notes": ["VASP then ran DD-RSH-CAM on three of the defect's structures and on the perfect cell, with the atoms held. Those are the states that were stable in r²SCAN or might become so, and the hybrid hasn't tested any other charge. The valence-band top is the perfect cell's highest level, moved by DD-RSH-CAM's own step from its k-point to the true top, and the gap of 1.3 eV is DD-RSH-CAM's by our DFT code. These values leave out spin–orbit coupling, which narrows the ground state's gap by 0.14 eV. The step from the perfect cell's highest filled level to the valence-band top is 0.38 eV, by two DD-RSH-CAM runs in our DFT code on r²SCAN+rVV10's structures: the perfect supercell at its one k-point, and the crystal's own cell on a k-mesh. Having only one k-point shifts that level, usually downwards through the exact exchange, and counting the step from it cancels that error. DD-RSH-CAM's share of exact exchange falls from 100% at short range to 11% at long range, which is the inverse of the crystal's electronic permittivity, and is half way between at 0.4 Å.", "As the Fermi level rises through the gap, the defect's charge goes from +1 to −1. (+1/−1) lies 0.81 eV above the valence-band top and 0.50 eV below the conduction-band bottom. It takes more than one electron at once, but there the charge 0 lies 0.01 eV higher, so near that a negative U isn't shown.", "Counting from the valence-band top, the study from r²SCAN+rVV10's energies, in HSE06's gap of 1.2 eV, has (+1/0) at 0.66 eV; (0/−1) at 0.68 eV. That puts (+1/0) 0.57 eV and (0/−1) 0.55 eV below HSE06's conduction-band bottom.", "At a charge of +1, it has 3 Se at 2.17 Å, where B had 3 Se at 1.96 Å. At a charge of −1, it has 3 Se at 2.32 Å, where B had 3 Se at 1.96 Å, and lies 0.8 Å off the site."]}, "run_times": {"this_property": ["Our DFT code, r²SCAN DFPT permittivity and Born charges with their ground state (14 atoms, 60 k-points, further k-points of its own for the field's response): 1.8 min on 16 vCPUs (AMD EPYC).", "Our DFT code, RPA@r²SCAN dielectric matrix at one q-point with its ground state (14 atoms, 2 k-points, 1,584 empty bands, 150 eV screening cutoff): 37 s on 16 vCPUs (AMD EPYC).", "Our DFT code, DD-RSH-CAM single point (14 atoms, 40 k-points): 2.1 min on 16 vCPUs (AMD EPYC).", "Our DFT code, DD-RSH-CAM's screened stand-in single point with band energies (14 atoms, 40 k-points, bands at 5 k-points): 3.8 min on 16 vCPUs (AMD EPYC).", "Our DFT code, r²SCAN single point (14 atoms, 24 k-points): 13 s on 4 vCPUs (AMD EPYC).", "Our DFT code, r²SCAN single point (14 atoms, 108 k-points): 11 s on 16 vCPUs (AMD EPYC).", "Our DFT code, r²SCAN single point with band energies, 3 runs (14 atoms, 24 k-points): from 10 s (bands at 57 k-points) to 13 s (bands at 78 k-points) on 16 vCPUs (AMD EPYC), summing to 33 s.", "Our DFT code, HSE06 single point with band energies (14 atoms, 40 k-points, bands at 5 k-points): 4.2 min on 16 vCPUs (AMD EPYC).", "Our DFT code, r²SCAN single point with band energies (14 atoms, 72 k-points, bands at 4 k-points): 17 s on 4 vCPUs (AMD EPYC).", "Our DFT code, r²SCAN DFPT Γ-point phonons, permittivity and Born charges with their ground state (14 atoms, 60 k-points, further k-points of its own for the field's response): 2.7 min on 16 vCPUs (AMD EPYC).", "pydefect, finite-size charge corrections, 12 runs: 2 to 3 s each on 4 vCPUs (AMD EPYC), summing to 28 s.", "Our DFT code, DD-RSH-CAM single point of the perfect supercell for the step to the valence-band top (56 atoms, 1 k-point): 14 s on 16 vCPUs (Intel Xeon).", "Our DFT code, DD-RSH-CAM single point with band edges for the step to the valence-band top (14 atoms, 60 k-points): 23 s on 16 vCPUs (Intel Xeon).", "Its runs, timed or not, include those on the perfect crystal, and the semilocal search for the defect's structures."]}}